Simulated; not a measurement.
{"material": "amorphous Si₄₉B₃₇Al₁₄ oxynitride with 48% N", "nominal_atomic_percent": {"Al": 5.82, "B": 15.37, "N": 28.06, "O": 30.4, "Si": 20.36}, "how_its_cells_were_made": "The learned potential PET-MAD-S 1.6 cooled 6 melts of about 101 atoms (starting temperature 3800 to 4200 K) at 110 K/ps, with its pressure corrected to DFT's, to 45% of their starting temperature, and then to 300 K in a few ps. VASP, in r²SCAN+rVV10 without spin, then relaxed each glass's atoms and volume at 0 K. Springs kept the hot anions from pairing. So fast a quench leaves more disorder than a real glass has, and the composition may really crystallise or unmix.", "caution": "Some of these results are doubtful; see the notes after them.", "cells": 6, "density": {"method": "The volume that VASP's r²SCAN+rVV10 gave after the learned potential's quench.", "known_error": "It was 4% from the measured density (root mean square) in 45 oxide glasses and dense films.", "g_per_cm3": 2.53}, "thermal_conductivity": {"method": "Calculated by the harmonic theory of Allen and Feldman, in r²SCAN+rVV10 without spin, by our plane-wave PAW DFT code. That relaxed each cell's atoms again at its volume, to 0.003 eV/Å, and found its force constants by perturbation theory, at 500 eV and Γ. They were interpolated to 4×4×4 wavevectors, with the long-ranged forces of the Born charges. A mode's diffusivity sums its couplings to the others by the heat flux, and we gave that sum's delta function a Gaussian's standard deviation of 1.8 to 1.9 meV, which is four spacings of the lower half of the modes. The modes have Bose–Einstein statistics, and the structure is frozen at every temperature. Anharmonicity, the long free paths of sound waves, any electrons' heat and a film's interfaces are left out.", "known_error": "It usually reads low, and it failed its check on films. For about 55 bulk oxide glasses at room temperature, it gave a median 0.8 of the measured value, and 0.65 to 1.1 for eight in ten. About a quarter of those were measured as diffusivities, which we multiplied by our own heat capacities. For 19 oxide and nitride films the median was 0.8 too, but that range was 0.5 to 1.6, and it predicted the changes between one laboratory's films no better than assuming none. In–Zn and In–Ga–Zn oxides read 0.45 to 0.75, and no oxide of Hf or Zr could be checked. Other temperatures are nearly unchecked, and the cold values can be much lower still, as Si₃N₄'s was at 100 K.", "numerical_tests": "In tests on three to fourteen oxide cells each, other k-points, a higher cutoff or HSE06 moved the value at 300 K by under 2%. Twice the atoms moved Al₂O₃'s by 2%, and SiO₂'s by −1 ± 8%. VASP's force constants, with our own sum, agreed within 3% in two cells.", "at_300_k_w_per_m_k": 1.02, "its_standard_error_over_the_cells": 0.03, "by_cell_at_300_k_w_per_m_k": {"1": 0.986, "2": 1.02, "3": 1.12, "4": 1.05, "5": 0.905, "6": 1.05}, "thermal_diffusivity_at_300_k_mm2_per_s": 0.53, "by_temperature_w_per_m_k": {"100 K": 0.421, "150 K": 0.639, "200 K": 0.804, "250 K": 0.929, "300 K": 1.02, "400 K": 1.16, "500 K": 1.24, "600 K": 1.3}}, "minimum_thermal_conductivity": {"method": "Cahill and Pohl's formula, for comparison, with the speeds of sound from Voigt's averages of VASP's r²SCAN+rVV10 elastic constants. For those a learned potential proposed how the ions follow a strain.", "known_error": "For about 75 oxides and nitrides, the value at 300 K was a median 1.0 times the measured one, and 0.7 to 1.6 for eight in ten. Such cells' Young's moduli average about a fifth under the measured ones, so the speeds are probably a tenth low.", "longitudinal_and_transverse_speeds_km_per_s": [7.69, 4.42], "at_300_k_w_per_m_k": 1.4, "at_high_temperature_w_per_m_k": 1.8}, "thermodynamics": {"method": "Our harmonic sums over the same r²SCAN+rVV10 modes of our DFT code, at constant volume.", "known_error": "They weren't checked against measurements. They leave out anharmonicity, expansion, the glass transition and the configurational entropy.", "heat_capacity_j_per_g_k": {"100 K": 0.222, "150 K": 0.381, "200 K": 0.526, "250 K": 0.653, "300 K": 0.763, "400 K": 0.934, "500 K": 1.05, "600 K": 1.14}, "vibrational_entropy_at_300_k_j_per_k_and_mole_of_atoms": 11.2, "zero_point_energy_mev_per_atom": 116.0}, "vibrations": {"method": "Our sums over the same harmonic r²SCAN+rVV10 modes and Allen–Feldman diffusivities of our DFT code, with the cells pooled. A participation ratio is 1 where all atoms share a mode's energy equally.", "known_error": "They weren't checked against measurements. In four cells of various glasses, VASP's wavenumbers agreed within about 5 cm⁻¹ (root mean square). So small a cell describes the lowest band poorly, and overstates a localised mode's participation ratio.", "columns": ["per cent of the modes", "their mean diffusivity in mm²/s", "per cent of the conductivity at 300 K", "their mean participation ratio at Γ", "per cent of the infrared intensity at Γ, by the Born charges of every cell"], "by_wavenumber_per_cm": {"0 to 200": [11.9, 0.857, 34.2, 0.41, 0.5], "200 to 400": [22.5, 0.588, 38.9, 0.44, 4.2], "400 to 600": [18.0, 0.412, 16.7, 0.42, 8.7], "600 to 800": [16.3, 0.276, 6.8, 0.32, 12.8], "800 to 1000": [13.1, 0.185, 2.2, 0.21, 26.2], "1000 to 1200": [10.0, 0.177, 0.9, 0.15, 21.7], "1200 to 1400": [5.7, 0.22, 0.4, 0.1, 17.1], "1400 to 1600": [2.1, 0.155, 0.1, 0.06, 6.3], "1600 to 1800": [0.2, 0.057, 0.0, 0.02, 0.9], "1800 to 2000": [0.2, 0.034, 0.0, 0.02, 1.3], "2000 to 2200": [0.1, 0.009, 0.0, 0.02, 0.2]}}, "dielectric_response": {"method": "Perturbation theory in r²SCAN+rVV10 by our DFT code, on a shifted 2×2×2 mesh, with the ions' part from the harmonic modes at Γ. One soft mode can dominate that part in a cell, so these are medians over every cell.", "known_error": "These weren't themselves checked against measurements. In 356 oxide cells both constants were a median 2% above those of a method in VASP, whose static constant erred by about 25% against measured oxides. That one was 1.6 to 1.8 times too high for five of nine films with much La or Zr, and only 0.4 to 0.6 of the four highest measured constants, those of Nb₂O₅, SrTa₂O₆, LaLuO₃ and a bismuth borate.", "electronic_dielectric_constant": 3.05, "static_dielectric_constant": 6.09, "mean_born_charges_e": {"Al": 2.77, "B": 2.09, "N": -2.11, "O": -1.81, "Si": 3.24}}, "notes_on_the_results": {"caution": ["In these cells, as last relaxed in r²SCAN+rVV10 by our DFT code, boron has only two neighbours within 2 Å at 6 of 93 sites. The learned potential's fast quench often leaves such atoms, which a real glass needn't have. In r²SCAN+rVV10, cells with them typically have a harmonic mode at 1,800 to 2,100 cm⁻¹, which cells without them lack."]}, "run_times": ["r²SCAN+rVV10 relaxation, perturbation theory with a field and Allen–Feldman sums in our DFT code, 6 runs (99 to 101 atoms): 305 to 389 s each on 16 vCPUs (AMD EPYC)."]}